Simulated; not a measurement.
{"series": "on several surfaces: first AlMe₂Cl monomer binds at X–H and loses Me as CH₄; and in this step NH₃ replaces the grafted group's Me with NH₂, releasing CH₄, helped by one NH₃ from the gas, which passes the proton on", "what_changes": "the surface", "about": "These values are gathered from the members' own records, and the series may have further members that aren't given here. A pair of members is compared in the methods that have both. The methods disagree on it if two put it in opposite orders, each by more than any stated margin, and it's otherwise too close to tell if one is within that margin. Signs are counted likewise. A percentage is null where the mean size is within the margin. Agreement between methods doesn't show that they're right.", "quantities": [{"quantity": "the barrier from the lowest earlier minimum on the surface to the saddle, in eV", "methods_and_checks": ["Plane-wave PAW DFT on slabs in VASP 6.6.1, with no zero-point terms. A learned potential proposed the structures, r²SCAN+rVV10 converged them, and any other method is a single point on those. This sort of step missed our check against measurements. Against 4 measured apparent activation energies, of silanes with silica's OH and of water with Al–CH₃, with zero-point terms added, r²SCAN+rVV10 was off by 0.27 eV on average (31% of their mean size), and too low in 2. On the same structures the error was 0.26 eV (30%) in HSE06-D3(BJ), 0.28 eV (33%) in rev-vdW-DF2, 0.48 eV (56%) in RPBE. Of 5 differences over 0.3 eV between those cases, r²SCAN+rVV10 had the right sign in 3, and was off by 0.45 eV (55%) on average. One reference was measured in supercritical CO₂, and one is our slope through two measured rates. No barrier of a metal precursor, or on a nitride, was checked. As a rough test of energies, one molecule's ligand exchanges in r²SCAN+rVV10 released this share of a whole cycle's measured heat, which includes the film's condensation: 72% for Al₂O₃. These checks, and any counts of repeated searches, are from calculations in our DFT code, another code. On our DFT code's structures for 81 cases, VASP's barriers and energies differed from that code's by a mean 0.016 eV in r²SCAN+rVV10 (1.4% of their mean size), by 0.009 eV or less in HSE06-D3(BJ) and RPBE (under 1%), and by 0.031 eV in rev-vdW-DF2 (3%). In the 38 quickest of 64 cases that were repeated whole, r²SCAN+rVV10's values differed by a median 0.013 eV (1%). But three of those searches ended with another path or site, and had values up to fourfold, or 1.5 eV, apart. RPBE has no dispersion term, so can put a state that dispersion binds, as it does a large adsorbed molecule, far too high. The methods' agreement is therefore also counted without it."], "members": [{"member": "AlN(10-10), with one NH₂ on each top Al and one H on each top N", "note": "Its own record lists a doubt.", "r²SCAN+rVV10": 2.18, "HSE06-D3(BJ)": 2.37, "rev-vdW-DF2": 2.06, "RPBE": 1.66}, {"member": "β-Si₃N₄(0001) with 6.0 NH₂ and 6.0 NH per nm²", "note": "Its own record lists a doubt.", "r²SCAN+rVV10": 1.96, "HSE06-D3(BJ)": 2.09, "rev-vdW-DF2": 1.97, "RPBE": 2.37}], "agreement": {"margin": 0.03, "all methods but RPBE": {"on_each_member's_sign": {"agree": 2, "disagree": 0}, "on_each_pair's_order": {"agree": 1, "disagree": 0}}, "all methods": {"on_each_member's_sign": {"agree": 2, "disagree": 0}, "on_each_pair's_order": {"agree": 0, "disagree": 1}}, "HSE06-D3(BJ) against r²SCAN+rVV10": {"on_each_member's_sign": {"agree": 2, "disagree": 0}, "on_each_pair's_order": {"agree": 1, "disagree": 0}, "mean_difference": 0.16, "mean_absolute_difference_as_percent_of_the_mean_size": 7.7, "mean_absolute_difference_in_changes_between_members_as_percent_of_their_mean_size": 27.3}, "rev-vdW-DF2 against r²SCAN+rVV10": {"on_each_member's_sign": {"agree": 2, "disagree": 0}, "on_each_pair's_order": {"agree": 1, "disagree": 0}, "mean_difference": -0.055, "mean_absolute_difference_as_percent_of_the_mean_size": 3.1, "mean_absolute_difference_in_changes_between_members_as_percent_of_their_mean_size": 59.1}, "RPBE against r²SCAN+rVV10": {"on_each_member's_sign": {"agree": 2, "disagree": 0}, "on_each_pair's_order": {"agree": 0, "disagree": 1}, "mean_difference": -0.055, "mean_absolute_difference_as_percent_of_the_mean_size": 22.5, "mean_absolute_difference_in_changes_between_members_as_percent_of_their_mean_size": 422.7}}}, {"quantity": "the largest rise on the whole way from the reactants to the products, any desorption included, in eV", "methods_and_checks": ["Plane-wave PAW DFT on slabs in VASP 6.6.1, with no zero-point terms. A learned potential proposed the structures, r²SCAN+rVV10 converged them, and any other method is a single point on those. This sort of step missed our check against measurements. Against 4 measured apparent activation energies, of silanes with silica's OH and of water with Al–CH₃, with zero-point terms added, r²SCAN+rVV10 was off by 0.27 eV on average (31% of their mean size), and too low in 2. On the same structures the error was 0.26 eV (30%) in HSE06-D3(BJ), 0.28 eV (33%) in rev-vdW-DF2, 0.48 eV (56%) in RPBE. Of 5 differences over 0.3 eV between those cases, r²SCAN+rVV10 had the right sign in 3, and was off by 0.45 eV (55%) on average. One reference was measured in supercritical CO₂, and one is our slope through two measured rates. No barrier of a metal precursor, or on a nitride, was checked. As a rough test of energies, one molecule's ligand exchanges in r²SCAN+rVV10 released this share of a whole cycle's measured heat, which includes the film's condensation: 72% for Al₂O₃. These checks, and any counts of repeated searches, are from calculations in our DFT code, another code. On our DFT code's structures for 81 cases, VASP's barriers and energies differed from that code's by a mean 0.016 eV in r²SCAN+rVV10 (1.4% of their mean size), by 0.009 eV or less in HSE06-D3(BJ) and RPBE (under 1%), and by 0.031 eV in rev-vdW-DF2 (3%). In the 38 quickest of 64 cases that were repeated whole, r²SCAN+rVV10's values differed by a median 0.013 eV (1%). But three of those searches ended with another path or site, and had values up to fourfold, or 1.5 eV, apart. RPBE has no dispersion term, so can put a state that dispersion binds, as it does a large adsorbed molecule, far too high. The methods' agreement is therefore also counted without it."], "members": [{"member": "AlN(10-10), with one NH₂ on each top Al and one H on each top N", "note": "Its own record lists a doubt.", "r²SCAN+rVV10": 2.18, "HSE06-D3(BJ)": 2.37, "rev-vdW-DF2": 2.06, "RPBE": 1.66}, {"member": "β-Si₃N₄(0001) with 6.0 NH₂ and 6.0 NH per nm²", "note": "Its own record lists a doubt.", "r²SCAN+rVV10": 1.96, "HSE06-D3(BJ)": 2.09, "rev-vdW-DF2": 1.97, "RPBE": 2.37}], "agreement": {"margin": 0.03, "all methods but RPBE": {"on_each_member's_sign": {"agree": 2, "disagree": 0}, "on_each_pair's_order": {"agree": 1, "disagree": 0}}, "all methods": {"on_each_member's_sign": {"agree": 2, "disagree": 0}, "on_each_pair's_order": {"agree": 0, "disagree": 1}}, "HSE06-D3(BJ) against r²SCAN+rVV10": {"on_each_member's_sign": {"agree": 2, "disagree": 0}, "on_each_pair's_order": {"agree": 1, "disagree": 0}, "mean_difference": 0.16, "mean_absolute_difference_as_percent_of_the_mean_size": 7.7, "mean_absolute_difference_in_changes_between_members_as_percent_of_their_mean_size": 27.3}, "rev-vdW-DF2 against r²SCAN+rVV10": {"on_each_member's_sign": {"agree": 2, "disagree": 0}, "on_each_pair's_order": {"agree": 1, "disagree": 0}, "mean_difference": -0.055, "mean_absolute_difference_as_percent_of_the_mean_size": 3.1, "mean_absolute_difference_in_changes_between_members_as_percent_of_their_mean_size": 59.1}, "RPBE against r²SCAN+rVV10": {"on_each_member's_sign": {"agree": 2, "disagree": 0}, "on_each_pair's_order": {"agree": 0, "disagree": 1}, "mean_difference": -0.055, "mean_absolute_difference_as_percent_of_the_mean_size": 22.5, "mean_absolute_difference_in_changes_between_members_as_percent_of_their_mean_size": 422.7}}}, {"quantity": "the saddle's energy from the gas, in eV", "methods_and_checks": ["Plane-wave PAW DFT on slabs in VASP 6.6.1, with no zero-point terms. A learned potential proposed the structures, r²SCAN+rVV10 converged them, and any other method is a single point on those. This sort of step missed our check against measurements. Against 4 measured apparent activation energies, of silanes with silica's OH and of water with Al–CH₃, with zero-point terms added, r²SCAN+rVV10 was off by 0.27 eV on average (31% of their mean size), and too low in 2. On the same structures the error was 0.26 eV (30%) in HSE06-D3(BJ), 0.28 eV (33%) in rev-vdW-DF2, 0.48 eV (56%) in RPBE. Of 5 differences over 0.3 eV between those cases, r²SCAN+rVV10 had the right sign in 3, and was off by 0.45 eV (55%) on average. One reference was measured in supercritical CO₂, and one is our slope through two measured rates. No barrier of a metal precursor, or on a nitride, was checked. As a rough test of energies, one molecule's ligand exchanges in r²SCAN+rVV10 released this share of a whole cycle's measured heat, which includes the film's condensation: 72% for Al₂O₃. These checks, and any counts of repeated searches, are from calculations in our DFT code, another code. On our DFT code's structures for 81 cases, VASP's barriers and energies differed from that code's by a mean 0.016 eV in r²SCAN+rVV10 (1.4% of their mean size), by 0.009 eV or less in HSE06-D3(BJ) and RPBE (under 1%), and by 0.031 eV in rev-vdW-DF2 (3%). In the 38 quickest of 64 cases that were repeated whole, r²SCAN+rVV10's values differed by a median 0.013 eV (1%). But three of those searches ended with another path or site, and had values up to fourfold, or 1.5 eV, apart. RPBE has no dispersion term, so can put a state that dispersion binds, as it does a large adsorbed molecule, far too high. The methods' agreement is therefore also counted without it."], "members": [{"member": "AlN(10-10), with one NH₂ on each top Al and one H on each top N", "note": "Its own record lists a doubt.", "r²SCAN+rVV10": 1.27, "HSE06-D3(BJ)": 1.47, "rev-vdW-DF2": 1.26, "RPBE": 1.67}, {"member": "β-Si₃N₄(0001) with 6.0 NH₂ and 6.0 NH per nm²", "note": "Its own record lists a doubt.", "r²SCAN+rVV10": 1.17, "HSE06-D3(BJ)": 1.33, "rev-vdW-DF2": 1.24, "RPBE": 2.24}], "agreement": {"margin": 0.03, "all methods but RPBE": {"on_each_member's_sign": {"agree": 2, "disagree": 0}, "on_each_pair's_order": {"agree": 0, "disagree": 0, "too_close_to_tell": 1}}, "all methods": {"on_each_member's_sign": {"agree": 2, "disagree": 0}, "on_each_pair's_order": {"agree": 0, "disagree": 1}}, "HSE06-D3(BJ) against r²SCAN+rVV10": {"on_each_member's_sign": {"agree": 2, "disagree": 0}, "on_each_pair's_order": {"agree": 1, "disagree": 0}, "mean_difference": 0.18, "mean_absolute_difference_as_percent_of_the_mean_size": 14.8, "mean_absolute_difference_in_changes_between_members_as_percent_of_their_mean_size": 40.0}, "rev-vdW-DF2 against r²SCAN+rVV10": {"on_each_member's_sign": {"agree": 2, "disagree": 0}, "on_each_pair's_order": {"agree": 0, "disagree": 0, "too_close_to_tell": 1}, "mean_difference": 0.03, "mean_absolute_difference_as_percent_of_the_mean_size": 3.3, "mean_absolute_difference_in_changes_between_members_as_percent_of_their_mean_size": 80.0}, "RPBE against r²SCAN+rVV10": {"on_each_member's_sign": {"agree": 2, "disagree": 0}, "on_each_pair's_order": {"agree": 0, "disagree": 1}, "mean_difference": 0.735, "mean_absolute_difference_as_percent_of_the_mean_size": 60.2, "mean_absolute_difference_in_changes_between_members_as_percent_of_their_mean_size": 670.0}}}, {"quantity": "the adsorption energy, in eV", "methods_and_checks": ["Plane-wave PAW DFT on slabs in VASP 6.6.1, with no zero-point terms. A learned potential proposed the structures, r²SCAN+rVV10 converged them, and any other method is a single point on those. This sort of step missed our check against measurements. Against 4 measured apparent activation energies, of silanes with silica's OH and of water with Al–CH₃, with zero-point terms added, r²SCAN+rVV10 was off by 0.27 eV on average (31% of their mean size), and too low in 2. On the same structures the error was 0.26 eV (30%) in HSE06-D3(BJ), 0.28 eV (33%) in rev-vdW-DF2, 0.48 eV (56%) in RPBE. Of 5 differences over 0.3 eV between those cases, r²SCAN+rVV10 had the right sign in 3, and was off by 0.45 eV (55%) on average. One reference was measured in supercritical CO₂, and one is our slope through two measured rates. No barrier of a metal precursor, or on a nitride, was checked. As a rough test of energies, one molecule's ligand exchanges in r²SCAN+rVV10 released this share of a whole cycle's measured heat, which includes the film's condensation: 72% for Al₂O₃. These checks, and any counts of repeated searches, are from calculations in our DFT code, another code. On our DFT code's structures for 81 cases, VASP's barriers and energies differed from that code's by a mean 0.016 eV in r²SCAN+rVV10 (1.4% of their mean size), by 0.009 eV or less in HSE06-D3(BJ) and RPBE (under 1%), and by 0.031 eV in rev-vdW-DF2 (3%). In the 38 quickest of 64 cases that were repeated whole, r²SCAN+rVV10's values differed by a median 0.013 eV (1%). But three of those searches ended with another path or site, and had values up to fourfold, or 1.5 eV, apart. RPBE has no dispersion term, so can put a state that dispersion binds, as it does a large adsorbed molecule, far too high. The methods' agreement is therefore also counted without it."], "members": [{"member": "AlN(10-10), with one NH₂ on each top Al and one H on each top N", "note": "Its own record lists a doubt.", "r²SCAN+rVV10": -0.91, "HSE06-D3(BJ)": -0.9, "rev-vdW-DF2": -0.8, "RPBE": 0.01}, {"member": "β-Si₃N₄(0001) with 6.0 NH₂ and 6.0 NH per nm²", "note": "Its own record lists a doubt.", "r²SCAN+rVV10": -0.78, "HSE06-D3(BJ)": -0.76, "rev-vdW-DF2": -0.72, "RPBE": -0.13}], "agreement": {"margin": 0.03, "all methods but RPBE": {"on_each_member's_sign": {"agree": 2, "disagree": 0}, "on_each_pair's_order": {"agree": 1, "disagree": 0}}, "all methods": {"on_each_member's_sign": {"agree": 1, "disagree": 0, "too_close_to_tell": 1}, "on_each_pair's_order": {"agree": 0, "disagree": 1}}, "HSE06-D3(BJ) against r²SCAN+rVV10": {"on_each_member's_sign": {"agree": 2, "disagree": 0}, "on_each_pair's_order": {"agree": 1, "disagree": 0}, "mean_difference": 0.015, "mean_absolute_difference_as_percent_of_the_mean_size": 1.8, "mean_absolute_difference_in_changes_between_members_as_percent_of_their_mean_size": 7.7}, "rev-vdW-DF2 against r²SCAN+rVV10": {"on_each_member's_sign": {"agree": 2, "disagree": 0}, "on_each_pair's_order": {"agree": 1, "disagree": 0}, "mean_difference": 0.085, "mean_absolute_difference_as_percent_of_the_mean_size": 10.1, "mean_absolute_difference_in_changes_between_members_as_percent_of_their_mean_size": 38.5}, "RPBE against r²SCAN+rVV10": {"on_each_member's_sign": {"agree": 1, "disagree": 0, "too_close_to_tell": 1}, "on_each_pair's_order": {"agree": 0, "disagree": 1}, "mean_difference": 0.785, "mean_absolute_difference_as_percent_of_the_mean_size": 92.9, "mean_absolute_difference_in_changes_between_members_as_percent_of_their_mean_size": 207.7}}}, {"quantity": "the reaction energy, in eV", "methods_and_checks": ["Plane-wave PAW DFT on slabs in VASP 6.6.1, with no zero-point terms. A learned potential proposed the structures, r²SCAN+rVV10 converged them, and any other method is a single point on those. This sort of step missed our check against measurements. Against 4 measured apparent activation energies, of silanes with silica's OH and of water with Al–CH₃, with zero-point terms added, r²SCAN+rVV10 was off by 0.27 eV on average (31% of their mean size), and too low in 2. On the same structures the error was 0.26 eV (30%) in HSE06-D3(BJ), 0.28 eV (33%) in rev-vdW-DF2, 0.48 eV (56%) in RPBE. Of 5 differences over 0.3 eV between those cases, r²SCAN+rVV10 had the right sign in 3, and was off by 0.45 eV (55%) on average. One reference was measured in supercritical CO₂, and one is our slope through two measured rates. No barrier of a metal precursor, or on a nitride, was checked. As a rough test of energies, one molecule's ligand exchanges in r²SCAN+rVV10 released this share of a whole cycle's measured heat, which includes the film's condensation: 72% for Al₂O₃. These checks, and any counts of repeated searches, are from calculations in our DFT code, another code. On our DFT code's structures for 81 cases, VASP's barriers and energies differed from that code's by a mean 0.016 eV in r²SCAN+rVV10 (1.4% of their mean size), by 0.009 eV or less in HSE06-D3(BJ) and RPBE (under 1%), and by 0.031 eV in rev-vdW-DF2 (3%). In the 38 quickest of 64 cases that were repeated whole, r²SCAN+rVV10's values differed by a median 0.013 eV (1%). But three of those searches ended with another path or site, and had values up to fourfold, or 1.5 eV, apart. RPBE has no dispersion term, so can put a state that dispersion binds, as it does a large adsorbed molecule, far too high. The methods' agreement is therefore also counted without it."], "members": [{"member": "AlN(10-10), with one NH₂ on each top Al and one H on each top N", "note": "Its own record lists a doubt.", "r²SCAN+rVV10": -1.16, "HSE06-D3(BJ)": -1.08, "rev-vdW-DF2": -1.09, "RPBE": -1.05}, {"member": "β-Si₃N₄(0001) with 6.0 NH₂ and 6.0 NH per nm²", "note": "Its own record lists a doubt.", "r²SCAN+rVV10": -1.14, "HSE06-D3(BJ)": -1.06, "rev-vdW-DF2": -1.09, "RPBE": -1.06}], "agreement": {"margin": 0.03, "all methods but RPBE": {"on_each_member's_sign": {"agree": 2, "disagree": 0}, "on_each_pair's_order": {"agree": 0, "disagree": 0, "too_close_to_tell": 1}}, "all methods": {"on_each_member's_sign": {"agree": 2, "disagree": 0}, "on_each_pair's_order": {"agree": 0, "disagree": 0, "too_close_to_tell": 1}}, "HSE06-D3(BJ) against r²SCAN+rVV10": {"on_each_member's_sign": {"agree": 2, "disagree": 0}, "on_each_pair's_order": {"agree": 0, "disagree": 0, "too_close_to_tell": 1}, "mean_difference": 0.08, "mean_absolute_difference_as_percent_of_the_mean_size": 7.0, "mean_absolute_difference_in_changes_between_members_as_percent_of_their_mean_size": null}, "rev-vdW-DF2 against r²SCAN+rVV10": {"on_each_member's_sign": {"agree": 2, "disagree": 0}, "on_each_pair's_order": {"agree": 0, "disagree": 0, "too_close_to_tell": 1}, "mean_difference": 0.06, "mean_absolute_difference_as_percent_of_the_mean_size": 5.2, "mean_absolute_difference_in_changes_between_members_as_percent_of_their_mean_size": null}, "RPBE against r²SCAN+rVV10": {"on_each_member's_sign": {"agree": 2, "disagree": 0}, "on_each_pair's_order": {"agree": 0, "disagree": 0, "too_close_to_tell": 1}, "mean_difference": 0.095, "mean_absolute_difference_as_percent_of_the_mean_size": 8.3, "mean_absolute_difference_in_changes_between_members_as_percent_of_their_mean_size": null}}}]}